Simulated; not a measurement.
{"formula": "Mn3FePd12", "space_group": "P4/mmm", "property": "relaxed structure and formation energy", "method": {"name": "r²SCAN", "program": "dft", "known_error": "On magnetic metals in our tests, it missed measured formation enthalpies by 0.08 eV per atom and volumes by 2% on average. Its competing phases and elements may have used any of our builds. Put on one zero, their energies agreed within 0.13 meV per atom in nine of ten, but about one magnetic run in fifty ended in another state."}, "notes": ["A learned potential took the relaxation's first steps, and DFT finished it. No distortion of lower symmetry was looked for, except any that an order of spins or orbitals brings, so the crystal may be unstable against one.", "The hull is built from a list of measured and predicted phases of these elements, in the same method. Most of those were relaxed by a learned potential and then loosely by DFT, which in a few left the potential's cell as it was.", "In our tests the cohesive energies of 22 transition metals missed by 0.4 eV per atom on average, and a compound carries its elements' errors in proportion.", "The states at the Fermi level are averaged over about 0.1 eV.", "A label such as Mn1 counts that element's sites, in the structure's order.", "Our list of phases has no other structure of this formula, so none was compared.", "r²SCAN puts the magnetic metals Cr, Fe and Co too low in energy beside many of their compounds, so one that has been made can seem unstable, most of all where that element is among its competing phases. In our tests, the formation energies of CoSb, Co₂P, Zr₂Co, HfCo₂, FeGe, FeSi and Cr₃Si lay about 0.1 to 0.2 eV per atom above measured ones, but those of Pt's alloys with Cr or Fe (CrPt₃, FePt, FePt₃ and Fe₃Pt) lay about as far below.", "r²SCAN can give a metal moments that are too large, or that the real one lacks, and can choose the wrong order."], "structure": {"cell": {"a": 3.889, "c": 15.564}, "sites": [["Mn", "1a", 0, 0, 0], ["Mn", "2g", 0, 0, 0.2515], ["Fe", "1b", 0, 0, 0.5], ["Pd", "1c", 0.5, 0.5, 0], ["Pd", "1d", 0.5, 0.5, 0.5], ["Pd", "2h", 0.5, 0.5, 0.2519], ["Pd", "4i", 0, 0.5, 0.1259], ["Pd", "4i", 0, 0.5, 0.3784]], "relaxed_in": "r²SCAN", "before_relaxation": {"source": "a calculated one from the Alexandria database", "space_group": "P4/mmm", "cell": {"a": 3.918, "c": 15.613}, "sites": [["Mn", "1a", 0, 0, 0], ["Mn", "2g", 0, 0, 0.2506], ["Fe", "1b", 0, 0, 0.5], ["Pd", "1c", 0.5, 0.5, 0], ["Pd", "1d", 0.5, 0.5, 0.5], ["Pd", "2h", 0.5, 0.5, 0.2515], ["Pd", "4i", 0, 0.5, 0.1257], ["Pd", "4i", 0, 0.5, 0.3776]]}}, "values": {"formation_energy_eV_per_atom": -0.311, "energy_above_hull_meV_per_atom": 3, "cohesive_energy_eV_per_atom": 4.28, "band_gap_eV": 0.0, "states_at_fermi_level_per_eV_per_atom": 0.76, "unenhanced_sommerfeld_coefficient_mJ_per_K2_per_mol_of_atoms": 1.78, "density_g_per_cm3": 10.56, "volume_Å3_per_atom": 14.71, "magnetic_order": "ferromagnetic", "kind_of_order_is_decided_in_this_method": true, "net_moment_μB_per_formula_unit": 19.19, "dimensions_of_bonding": 3, "is_polar": false, "nearest_neighbours_Å": {"Fe–Pd": 2.71, "Pd–Pd": 2.71, "Mn–Pd": 2.75}, "neighbours": {"Mn1 and Mn2": "12 Pd at 2.75 to 2.77 Å [cuboctahedron]", "Fe": "12 Pd (8 at 2.71 and 4 at 2.75 Å) [cuboctahedron]", "Pd1, Pd3 and Pd4": "4 Mn at 2.75 to 2.76 Å and 8 Pd at 2.75 to 2.77 Å [cuboctahedron]", "Pd2": "8 Pd at 2.71 Å and 4 Fe at 2.75 Å [cuboctahedron]", "Pd5": "2 Fe at 2.71 Å, 8 Pd (2 at 2.71, 4 at 2.75 and 2 at 2.77 Å) and 2 Mn at 2.77 Å [cuboctahedron]"}, "shortest_distances_of_other_pairs_Å": {"Mn–Fe": 3.87, "Mn–Mn": 3.89, "Fe–Fe": 3.89}, "lowest_mixture_of_other_formulas": [{"formula": "MnPd3", "space_group": "I4/mmm", "share_of_atoms": 0.625, "formation_energy_eV_per_atom": -0.364, "structure_is_from": "the Materials Project"}, {"formula": "Fe2Pd7", "space_group": "Fmmm", "share_of_atoms": 0.281, "formation_energy_eV_per_atom": -0.157, "structure_is_by_analogy": true}, {"formula": "MnPd2", "space_group": "Pnma", "share_of_atoms": 0.094, "formation_energy_eV_per_atom": -0.454, "structure_is_from": "the Materials Project"}], "energy_above_that_mixture_meV_per_atom": 3}, "notes_on_the_results": {"notes": ["The formation energy is relative to antiferromagnetic δ-Mn (lower in r²SCAN than its usual form), ferromagnetic bcc Fe and fcc Pd (ferromagnetic in r²SCAN, unlike the real metal; the moments lower that metal by about 10 meV per Pd atom).", "The relaxed crystal is itself among the listed phases, one from Alexandria."]}, "run_times": {"relaxation_and_ground_state": ["The learned potential PET-OMat, first guess at the structure, which DFT may not use (16 atoms): 14 s on 4 vCPUs (Intel Xeon).", "r²SCAN single point, 8 runs (16 atoms, spin-polarised): from 22 s (32 k-points) to 63 s (196 k-points, light settings) on 4 vCPUs (Intel Xeon), summing to 6.6 min.", "r²SCAN single point, 11 runs (spin-polarised): from 16 s (32 atoms, 100 k-points, light settings) to 56 s (32 atoms, 128 k-points, light settings) on 16 vCPUs, summing to 5.7 min.", "r²SCAN relaxation, 2 runs (16 atoms, spin-polarised): 27 s (196 k-points, 4 steps) and 32 s (864 k-points, 5 steps) on 16 vCPUs.", "r²SCAN single point with band energies (16 atoms, 864 k-points, bands at 111 k-points, spin-polarised): 1.8 min on 16 vCPUs (Intel Xeon).", "Together these used 2.7 vCPU-hours."]}}